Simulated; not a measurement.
{"formula": "Sc2TiN3", "space_group": "I4/mmm", "property": "orbital make-up of the electronic states", "method": {"name": "r²SCAN, with Löwdin's projections of the states", "program": "our DFT code", "known_error": "In our tests on 61 crystals, our DFT code and VASP agreed within 0.05 eV on a centre and 1 point on a share nine times in ten, but another choice of orbitals often changes a share by 10 to 60% of itself, and typically moves a centre by 0.1 eV, or by 0.3 for an early metal's d and 0.7 for a metal's p."}, "notes": ["Our DFT code projects the states on free atoms' orbitals, made orthogonal by Löwdin's method, and our own script averages over energy, so counts and shares are approximate.", "A shell's centre is the mean energy of the middle 80% of its filled states, over all its element's atoms, and its marks are the means around their 10% and 90% points. Its count includes its share of the bonds, so a formally empty shell has one too.", "What a shell has below the lowest energy that is counted, as in the 2s bands of N, O and F, is left out, so its count can be short.", "Energies are from the Fermi level, and states are counted down to −12 eV. A shell may have gaps between its marks, so its centre is a mean and needn't be a level. Weight in a distant band can pull a mark far out, and the centre too.", "Densities of states are of both spins, and are converged to about 5%, except beside narrow peaks and in dips. Those at the Fermi level are averaged over about 0.1 eV, so beside a steep edge they take in its tail.", "The rest of the states lies in shells that aren't named, such as most elements' outer s, or in no orbital, as between the atoms. Most metals' empty p shells aren't projected on, so their neighbours' counts and shares take in part of that weight.", "The d shell of Sc is wide enough to take in part of the neighbours' states, so its weight in the filled states and at the Fermi level can be too high."], "values": {"filled_shells": {"Sc 3d": {"electrons_per_atom": 1.5, "centre_eV": -4.07, "lower_mark_eV": -5.8, "upper_mark_eV": -1.8}, "Ti 3d": {"electrons_per_atom": 2.3, "centre_eV": -3.86, "lower_mark_eV": -5.9, "upper_mark_eV": -0.5}, "N 2p": {"electrons_per_atom": 4.2, "centre_eV": -4.31, "lower_mark_eV": -5.9, "upper_mark_eV": -2.9}}, "states_at_the_fermi_level_per_eV_per_atom": 0.23, "mean_states_per_eV_per_atom_in_ranges_from_the_fermi_level": {"−1.5 to 0 eV": 0.11, "−0.3 to 0 eV": 0.19, "0 to 0.3 eV": 0.26, "0 to 1.5 eV": 0.47}, "shares_at_the_fermi_level_percent": {"Ti 3d": 52, "Sc 3d": 30, "N 2p": 16, "the rest": 2}, "states_at_the_fermi_level_per_eV_per_atom_of_its_element": {"Sc 3d": 0.2, "Ti 3d": 0.71, "N 2p": 0.07}}, "structure": {"cell": {"a": 3.117, "c": 13.164}, "sites": [["Sc", "4e", 0, 0, 0.3351], ["Ti", "2a", 0, 0, 0], ["N", "2b", 0, 0, 0.5], ["N", "4e", 0, 0, 0.1613]], "relaxed_in": "r²SCAN", "starting_structure": "a calculated one from the Alexandria database"}, "ground_state": {"method": "r²SCAN", "program": "our DFT code", "energy_above_hull_meV_per_atom": 22, "magnetic_order": "none"}, "notes_on_the_results": {"notes": ["Within 1.5 eV of the Fermi level the density of states, per eV and atom and averaged over about 0.1 eV, is highest (0.98) at the upper end of that range. Within 1.5 eV of the Fermi level it is lowest (0.031) at the lower end of that range."]}, "run_times": {"this_property": ["Our DFT code, r²SCAN single point with density of states (6 atoms, 12×12×12 k-mesh, 22×22×22 k-mesh for the density of states): 11 s on 16 vCPUs (AMD EPYC)."]}}